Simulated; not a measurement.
{"formula": "Fe2(SeO3)3", "space_group": "P6_3/m", "property": "relaxed structure and ground state", "method": {"name": "optB86b-vdW", "program": "VASP 6.6.1", "in_general": "The crystal is relaxed with density functional theory in VASP, a plane-wave PAW code, using optB86b-vdW, a nonlocal van der Waals functional, with spin. DFT starts from a learned potential's guess (PET-MAD or PET-OMat) where that lies near the starting structure, and from the starting structure too where the guess goes far. A few collinear magnetic orders are tried wherever a moment survives, and the relaxation keeps the starting symmetry unless such an order lowers it. All this is at 0 K, for perfectly ordered crystals, without zero-point energy, spin–orbit coupling or a Hubbard U. VASP gives the energies, forces and stresses, and our own optimiser moves the atoms and the cell, with the stress corrected for the finite cutoff.", "caveats": ["This functional's exchange is a GGA's, which makes a magnetic insulator's gap far too narrow, or closes it. In our test rev-vdW-DF2 gave NiCl₂ 1.0 eV, where HSE06 gave 4.2."]}, "notes": ["This functional's exchange is a GGA's, which makes a magnetic insulator's gap far too narrow, or closes it. In our test rev-vdW-DF2 gave NiCl₂ 1.0 eV, where HSE06 gave 4.2."], "caution": "Some of these results are doubtful; see the notes after them.", "structure": {"cell": {"a": 7.85, "c": 7.373}, "sites": [["Fe", "4f", "1/3", "2/3", 0.0457], ["Se", "6h", 0.3005, 0.0329, 0.25], ["O", "6h", 0.115, 0.5243, 0.25], ["O", "12i", 0.1881, 0.7741, 0.5694]], "relaxed_in": "optB86b-vdW", "starting_structure": "a measured one from the Crystallography Open Database", "before_relaxation": {"space_group": "P6_3/m", "cell": {"a": 7.872, "c": 7.326}, "sites": [["Fe", "4f", "1/3", "2/3", 0.0461], ["Se", "6h", 0.3037, 0.0338, 0.25], ["O", "6h", 0.1197, 0.5204, 0.25], ["O", "12i", 0.1794, 0.7627, 0.5707]]}}, "values": {"volume_Å3_per_atom": 14.05, "density_g_per_cm3": 4.16, "band_gap_eV": 1.09, "least_direct_gap_eV": 1.12, "magnetic_order": "antiferromagnetic", "net_spin_moment_μB_per_formula_unit": 0.0, "largest_atomic_spin_moment_μB": 3.63}, "measured": ["Measured at an unlisted temperature: a = 7.872 Å and c = 7.326 Å (Kovrugin et al., The Journal of Physical Chemistry C, 2016; COD 1542288). The relaxed volume is 0.1% larger. In the measured cell, the relaxed fractional coordinates put every atom within 0.09 Å of its measured place."], "notes_on_the_results": {"notes": ["Relaxed Fe₂(SeO₃)₃: space group P6_3/m, 28 atoms in the primitive cell, 14.05 Å³ per atom, 4.16 g/cm³", "Neighbours: Fe has 6 O (3 at 1.92 and 3 at 2.13 Å) [FeO₆ octahedron, uneven bonds, angles 76 to 102°]. Se has 3 O (2 at 1.72 and 1 at 1.75 Å) [SeO₃ trigonal pyramid]. O1 has 1 Se at 1.75 Å and 2 Fe at 2.13 Å. O2 has 1 Se at 1.72 Å and 1 Fe at 1.92 Å (Se–O–Fe 141°). The shortest Fe–Fe distance is 3.01 Å.", "Elemental Fe couldn't be calculated in optB86b-vdW, so there is no formation energy.", "Magnetism: undecided, since the states that were compared may fill their orbitals differently. The results here are for the one that ends lowest, which is antiferromagnetic, with no net moment. Spins are opposed in all of the Fe–Fe pairs at 3.01 Å and in all at 4.36 Å. The spins form alternating (111) layers, 1.7 Å apart. The moments within atomic spheres, whose radii are about 0.4 of each atom's shortest bond and so grow with it, are Fe ±3.63, O2 ±0.10 μB.", "This is the lowest state found from 21 collinear starts. On one structure close to the final one, rougher runs with fewer k-points give the states these energies in meV per Fe, by the share of Fe–Fe pairs that are opposed: this order (all at 3.01 Å and none at 4.59 Å), −74; all at 3.01 Å and 1/3 at 4.59 Å, −69; all at 3.01 Å and all at 4.59 Å, −58; none at 3.01 Å and all at 4.59 Å, −44; parallel, 0. With each relaxed and with the full k-points, this state lies 75 meV per Fe below parallel spins.", "The starting symmetry leaves electrons in a partly filled degenerate level, which this order's lower symmetry splits. Parallel spins weren't found with it split alike, so the difference between the two isn't a coupling of spins alone, and isn't counted as one.", "Band gap (optB86b-vdW): 1.09 eV, indirect, from a point near k = (0.25, 0.25, 0.25) to Γ. The least direct gap is 1.12 eV, at a point near k = (0.33, 0.33, 0.28). Here k is in the reciprocal axes of the conventional cell."]}, "run_times": {"this_calculation": ["The learned potential PET-OMat, first guess at the structure, which DFT may not use (28 atoms): 10 s on 4 vCPUs (AMD EPYC).", "VASP, optB86b-vdW single point, 28 runs: from 1.7 min (28 atoms, 3×3×3 k-mesh, spin-polarised, light settings) to 45 min (56 atoms, 64 k-points, spin-polarised) on 32 vCPUs, summing to 4.4 h.", "The learned potential PET-OMat, finite-difference Hessian to precondition DFT's relaxation, 10 runs: from 8 s (28 atoms) to 23 s (56 atoms) on 4 vCPUs, summing to 2.4 min.", "VASP, optB86b-vdW relaxation, 10 runs (spin-polarised): from 7.3 min (28 atoms, 3×3×3 k-mesh, 3 steps) to 1.8 h (56 atoms, 36 k-points, 5 steps) on 32 vCPUs, summing to 6.8 h.", "VASP, optB86b-vdW single point with band energies (28 atoms, 4×4×4 k-mesh, bands at 140 k-points, spin-polarised): 45 min on 32 vCPUs (Intel Xeon).", "Together these used 382 vCPU-hours."]}}